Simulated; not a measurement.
{"material": "AuIn₂ on 3C-SiC(110)", "family": "contacts to silicon carbide", "design": {"semiconductor": "3C-SiC", "face": "(110)", "contact": "AuIn2"}, "name": "AuIn₂ on 3C-SiC(110)", "semiconductor": "3C-SiC", "semiconductor_face": "(110)", "contact": "AuIn2", "contact_structure": "relaxed from COD 9009001", "contact_space_group": "Fm-3m", "spin": "none, so any magnetic order is left out", "terminating_element": null, "segregated_element": null, "method": "Periodic cells of alternating semiconductor and contact, each with two interfaces and its own orientation of the contact, which takes the strain. The learned potential PET-MAD chose each cell's endings and arrangement. Our DFT code then relaxed all but the semiconductor's middle in r²SCAN (PAW, 480 eV). A barrier joins r²SCAN's Fermi level to the bulk's HSE06 band edges through the electrostatic potential in that middle, with spin–orbit coupling in the valence edge. It and the interface energy are means of the cell's two interfaces. The interface energy is against the bulk semiconductor and the strained contact, whose strain energy is the learned potential's, at the chemical potentials given, which are in the middle of any range that is left free, and against the pure element for any added atoms. That with no reservoir has each cell at the potentials that favour it least, of those that the two crystals allow. A relaxation has settled once its forces are under 0.12 eV/Å and the next step promises under 0.03 eV, or once they are under 0.35 eV/Å and two steps have gained under 0.03 eV.", "check_against_measurements": {"summary": "This method failed its comparison with measurements on such contacts. Against 8 published barriers of cleanly laid or reacted contacts on bare 6H-SiC, it was 0.39 eV off (root mean square), and 0.18 eV too high on average. Seven more, on oxygen-covered 3C-SiC, were 0.71 eV too low. Over all 15, the difference between two contacts was 0.51 eV off, which is worse than the 0.41 eV of predicting none, and had the right sign in only 12 of 23 pairs that differ by 0.2 eV or more. Most compounds, and interface energies, are unchecked. The calculated gaps are 0.11 to 0.14 eV under the measured ones in Hara's thesis (Kyoto University). So these values are this method's, and aren't known to be a real contact's.", "properties": {}}, "notes": ["every interface is clean and at 0 K; the search lets the outer 3 to 4 Å of each crystal mix, which for a reactive metal can take up most or all of the contact, as that may be only 11 Å thick", "the search is short and can miss the lowest arrangement, and the barriers have no image lowering or band bending", "the k-mesh is shifted to leave out the zone's centre, so states at a band's very edge aren't sampled; a negative barrier means that the Fermi level lies in the band, and its size is rough", "VASP supplied the band edges' small steps from the k-mesh to the true extrema, and the spin–orbit shift"], "electron_barrier_eV": 0.69, "hole_barrier_eV": 1.53, "hse06_band_gap_eV": 2.22, "interface_energy_J_per_m2": 2.26, "interface_energy_with_no_reservoir_J_per_m2": 2.33, "values_are": "means over the cells", "cells_without_a_result": 0, "barrier_standard_error_eV": 0.19, "barrier_standard_error_is": "from the 0.27 eV by which such a contact's cells usually scatter", "chemical_potentials_against_the_elements_eV": {"Si": -0.36, "C": -0.36, "Au": -0.47, "In": -0.23}, "cells": [{"contact_face": "(311)", "contact_strains_percent": [-0.1, -6.3], "area_angstrom2": 67.0, "formula": "C60Au11In24Si60", "electron_barrier_eV": 0.7, "hole_barrier_eV": 1.52, "interface_energy_J_per_m2": 2.36, "rough_electron_barriers_at_the_semiconductors_upper_and_lower_faces_from_the_field_in_its_middle_eV": [0.65, 0.76], "k_mesh": [4, 4, 1], "largest_force_eV_per_angstrom": 0.062, "relaxation_settled": true, "thickest_mixed_layer_angstrom": 0.0, "contact_atoms": 35, "contact_atoms_over_3.6_angstrom_from_the_semiconductors": 22, "structure_from_the_learned_potential": {"lattice_angstrom": [[-6.157, 4.354, 0.0], [-3.079, -8.707, 0.0], [-0.13, -4.889, 31.213]], "species": ["In", "In", "Au", "In", "In", "Au", "Au", "In", "In", "In", "In", "Au", "C", "Si", "C", "Si", "Si", "Si", "Si", "C", "C", "C", "C", "Si", "C", "Si", "Si", "C", "C", "Si", "C", "Si", "Si", "C", "Si", "C", "Si", "C", "Si", "C", "Si", "C", "Si", "C", "Si", "C", "Si", "C", "Si", "C", "Si", "C", "Si", "C", "Si", "C", "Si", "C", "Si", "C", "Si", "C", "Si", "C", "Si", "C", "Si", "C", "Si", "C", "Si", "C", "Si", "C", "Si", "C", "Si", "C", "Si", "C", "Si", "C", "Si", "C", "Si", "C", "Si", "C", "Si", "C", "Si", "C", "Si", "C", "Si", "C", "Si", "C", "Si", "C", "Si", "C", "Si", "C", "Si", "C", "Si", "C", "Si", "C", "Si", "C", "Si", "C", "Si", "C", "Si", "Si", "C", "C", "Si", "C", "C", "Si", "Si", "Si", "C", "Si", "C", "C", "Si", "C", "Au", "In", "In", "In", "In", "In", "In", "Au", "Au", "In", "In", "In", "In", "Au", "Au", "In", "In", "In", "In", "Au", "Au", "In", "In"], "cartesian_positions_angstrom": [[-2.539, 1.635, -13.129], [-3.399, -2.752, -13.05], [-6.133, -2.212, -12.6], [-6.275, 3.642, -12.59], [-2.74, -6.172, -12.058], [-4.583, 1.744, -11.12], [-1.497, -2.464, -10.996], [-6.205, -0.387, -10.577], [-6.46, -4.35, -10.547], [-2.62, 0.104, -10.256], [-3.561, -4.031, -10.142], [-2.957, -8.079, -10.01], [-6.178, -1.215, -8.512], [-4.619, 2.274, -8.511], [-6.128, -5.464, -8.476], [-1.529, -2.079, -8.461], [-4.582, -2.167, -8.418], [-7.774, -2.181, -8.413], [-4.584, -6.513, -8.41], [-6.146, 3.308, -8.417], [-3.083, -1.083, -8.398], [-3.092, -5.437, -8.395], [-4.635, 1.084, -7.003], [-6.162, -0.024, -7.009], [-1.527, -3.271, -6.979], [-6.148, -4.362, -6.951], [-3.084, 0.017, -6.925], [-7.695, -3.284, -6.904], [-4.615, -3.272, -6.904], [-3.075, -4.343, -6.914], [-1.539, 1.083, -6.897], [-3.079, -8.709, -6.893], [-4.621, -2.169, -5.382], [-6.162, -5.447, -5.396], [-4.625, 2.168, -5.41], [-6.156, -1.075, -5.413], [-1.538, -2.181, -5.399], [-3.071, -5.437, -5.377], [-4.617, -6.521, -5.377], [-3.08, -1.086, -5.386], [-7.688, -2.171, -5.381], [-6.16, 3.255, -5.375], [-3.079, 0.0, -3.848], [-4.618, -3.265, -3.848], [-6.157, -4.354, -3.848], [-4.618, 1.088, -3.848], [0.0, 0.0, -3.848], [-1.539, -3.265, -3.848], [-3.079, -4.354, -3.848], [-1.539, 1.088, -3.848], [-6.157, 0.0, -3.848], [-7.696, -3.265, -3.848], [-4.618, -6.531, -2.309], [-3.079, -1.088, -2.309], [-4.618, -2.177, -2.309], [-6.157, -5.442, -2.309], [-7.696, -2.177, -2.309], [-6.157, 3.265, -2.309], [-1.539, -2.177, -2.309], [-3.079, -5.442, -2.309], [-4.618, 2.177, -2.309], [-6.157, -1.088, -2.309], [-3.079, -4.354, -0.77], [-1.539, 1.088, -0.77], [-3.079, 0.0, -0.77], [-4.618, -3.265, -0.77], [-6.157, 0.0, -0.77], [-7.696, -3.265, -0.77], [0.0, 0.0, -0.77], [-1.539, -3.265, -0.77], [-6.157, -4.354, -0.77], [-4.618, 1.088, -0.77], [-1.539, -2.177, 0.77], [-3.079, -5.442, 0.77], [-4.618, -6.531, 0.77], [-3.079, -1.088, 0.77], [-4.618, 2.177, 0.77], [-6.157, -1.088, 0.77], [-7.696, -2.177, 0.77], [-6.157, 3.265, 0.77], [-4.618, -2.177, 0.77], [-6.157, -5.442, 0.77], [0.0, 0.0, 2.309], [-1.539, -3.265, 2.309], [-3.079, -4.354, 2.309], [-1.539, 1.088, 2.309], [-6.157, -4.354, 2.309], [-4.618, 1.088, 2.309], [-6.157, 0.0, 2.309], [-7.696, -3.265, 2.309], [-3.079, 0.0, 2.309], [-4.618, -3.265, 2.309], [-7.696, -2.177, 3.848], [-6.157, 3.265, 3.848], [-1.539, -2.177, 3.848], [-3.079, -5.442, 3.848], [-4.618, -2.177, 3.848], [-6.157, -5.442, 3.848], [-4.618, 2.177, 3.848], [-6.157, -1.088, 3.848], [-4.618, -6.531, 3.848], [-3.079, -1.088, 3.848], [-6.155, 0.001, 5.393], [-7.694, -3.262, 5.39], [0.0, 0.004, 5.386], [-1.539, -3.268, 5.383], [-3.082, -0.001, 5.39], [-4.618, -3.267, 5.394], [-6.156, -4.352, 5.393], [-4.618, 1.088, 5.388], [-3.078, -4.354, 5.391], [-1.542, 1.088, 5.385], [-4.614, 2.182, 6.934], [-6.155, 3.257, 6.918], [-1.541, -2.18, 6.928], [-3.089, -1.105, 6.93], [-4.62, -6.54, 6.937], [-7.695, -2.182, 6.945], [-3.078, -5.453, 6.934], [-6.153, -5.442, 6.939], [-4.622, -2.199, 6.958], [-6.15, -1.097, 6.951], [-1.542, 1.048, 8.437], [-3.09, 0.04, 8.434], [-3.077, -8.678, 8.43], [-6.158, 0.079, 8.437], [-1.54, -3.265, 8.439], [-3.072, -4.323, 8.45], [-7.707, -3.275, 8.466], [-4.608, 1.109, 8.466], [-6.193, -4.337, 8.479], [-4.626, -3.306, 8.499], [-4.386, 2.602, 10.168], [-4.192, -1.835, 10.192], [-7.755, -1.709, 10.203], [-4.644, -6.291, 10.222], [-1.148, -1.783, 10.193], [-5.903, 0.288, 11.741], [-7.545, -4.033, 12.005], [-2.32, -3.157, 12.314], [-3.932, -7.549, 12.565], [-3.494, 1.858, 12.817], [-5.012, -2.607, 12.889], [-3.556, -5.17, 13.902], [-2.069, -0.898, 13.959], [-4.72, -0.19, 14.324], [-6.252, -4.646, 14.539], [-8.861, -3.699, 15.104], [-7.26, 0.731, 14.941], [-4.506, 2.131, 16.06], [-5.95, -2.211, 15.874], [-2.382, -5.594, 16.508], [-0.937, -1.38, 16.703], [-3.61, -0.592, 17.004], [-5.087, -4.929, 17.228]]}, "structure_relaxed_in_r2scan": {"lattice_angstrom": [[-6.157, 4.354, 0.0], [-3.079, -8.707, 0.0], [-0.103, -4.875, 31.115]], "species": ["In", "In", "Au", "In", "In", "Au", "Au", "In", "In", "In", "In", "Au", "C", "Si", "C", "Si", "Si", "Si", "Si", "C", "C", "C", "C", "Si", "C", "Si", "Si", "C", "C", "Si", "C", "Si", "Si", "C", "Si", "C", "Si", "C", "Si", "C", "Si", "C", "Si", "C", "Si", "C", "Si", "C", "Si", "C", "Si", "C", "Si", "C", "Si", "C", "Si", "C", "Si", "C", "Si", "C", "Si", "C", "Si", "C", "Si", "C", "Si", "C", "Si", "C", "Si", "C", "Si", "C", "Si", "C", "Si", "C", "Si", "C", "Si", "C", "Si", "C", "Si", "C", "Si", "C", "Si", "C", "Si", "C", "Si", "C", "Si", "C", "Si", "C", "Si", "C", "Si", "C", "Si", "C", "Si", "C", "Si", "C", "Si", "C", "Si", "C", "Si", "C", "Si", "Si", "C", "C", "Si", "C", "C", "Si", "Si", "Si", "C", "Si", "C", "C", "Si", "C", "Au", "In", "In", "In", "In", "In", "In", "Au", "Au", "In", "In", "In", "In", "Au", "Au", "In", "In", "In", "In", "Au", "Au", "In", "In"], "cartesian_positions_angstrom": [[-2.5, 1.609, -13.082], [-3.44, -2.744, -12.994], [-6.163, -2.216, -12.571], [-6.286, 3.638, -12.522], [-2.744, -6.134, -12.034], [-4.601, 1.75, -11.124], [-1.528, -2.465, -10.954], [-6.222, -0.364, -10.56], [-6.494, -4.361, -10.564], [-2.64, 0.082, -10.268], [-3.581, -4.03, -10.101], [-2.99, -8.072, -9.99], [-6.173, -1.226, -8.514], [-4.612, 2.283, -8.512], [-6.122, -5.456, -8.48], [-1.522, -2.074, -8.451], [-4.57, -2.18, -8.434], [-7.77, -2.184, -8.423], [-4.585, -6.511, -8.414], [-6.14, 3.301, -8.407], [-3.074, -1.082, -8.393], [-3.089, -5.435, -8.391], [-4.63, 1.083, -7.009], [-6.159, -0.031, -7.007], [-1.522, -3.277, -6.976], [-6.143, -4.356, -6.945], [-3.08, 0.014, -6.92], [-7.694, -3.282, -6.905], [-4.61, -3.272, -6.897], [-3.074, -4.344, -6.906], [-1.54, 1.085, -6.896], [-3.076, -8.698, -6.893], [-4.62, -2.17, -5.383], [-6.162, -5.446, -5.395], [-4.625, 2.173, -5.414], [-6.153, -1.076, -5.409], [-1.534, -2.178, -5.401], [-3.07, -5.44, -5.372], [-4.617, -6.521, -5.378], [-3.079, -1.087, -5.382], [-7.687, -2.171, -5.383], [-6.158, 3.258, -5.374], [-3.079, 0.0, -3.848], [-4.618, -3.265, -3.848], [-6.157, -4.354, -3.848], [-4.618, 1.088, -3.848], [0.0, 0.0, -3.848], [-1.539, -3.265, -3.848], [-3.079, -4.354, -3.848], [-1.539, 1.088, -3.848], [-6.157, 0.0, -3.848], [-7.696, -3.265, -3.848], [-4.618, -6.531, -2.309], [-3.079, -1.088, -2.309], [-4.618, -2.177, -2.309], [-6.157, -5.442, -2.309], [-7.696, -2.177, -2.309], [-6.157, 3.265, -2.309], [-1.539, -2.177, -2.309], [-3.079, -5.442, -2.309], [-4.618, 2.177, -2.309], [-6.157, -1.088, -2.309], [-3.079, -4.354, -0.77], [-1.539, 1.088, -0.77], [-3.079, 0.0, -0.77], [-4.618, -3.265, -0.77], [-6.157, 0.0, -0.77], [-7.696, -3.265, -0.77], [0.0, 0.0, -0.77], [-1.539, -3.265, -0.77], [-6.157, -4.354, -0.77], [-4.618, 1.088, -0.77], [-1.539, -2.177, 0.77], [-3.079, -5.442, 0.77], [-4.618, -6.531, 0.77], [-3.079, -1.088, 0.77], [-4.618, 2.177, 0.77], [-6.157, -1.088, 0.77], [-7.696, -2.177, 0.77], [-6.157, 3.265, 0.77], [-4.618, -2.177, 0.77], [-6.157, -5.442, 0.77], [0.0, 0.0, 2.309], [-1.539, -3.265, 2.309], [-3.079, -4.354, 2.309], [-1.539, 1.088, 2.309], [-6.157, -4.354, 2.309], [-4.618, 1.088, 2.309], [-6.157, 0.0, 2.309], [-7.696, -3.265, 2.309], [-3.079, 0.0, 2.309], [-4.618, -3.265, 2.309], [-7.696, -2.177, 3.848], [-6.157, 3.265, 3.848], [-1.539, -2.177, 3.848], [-3.079, -5.442, 3.848], [-4.618, -2.177, 3.848], [-6.157, -5.442, 3.848], [-4.618, 2.177, 3.848], [-6.157, -1.088, 3.848], [-4.618, -6.531, 3.848], [-3.079, -1.088, 3.848], [-6.155, 0.002, 5.393], [-7.695, -3.262, 5.389], [-0.0, 0.005, 5.385], [-1.539, -3.268, 5.385], [-3.082, -0.0, 5.388], [-4.619, -3.266, 5.393], [-6.157, -4.351, 5.392], [-4.617, 1.09, 5.391], [-3.078, -4.354, 5.389], [-1.543, 1.09, 5.385], [-4.614, 2.188, 6.931], [-6.156, 3.26, 6.919], [-1.541, -2.174, 6.924], [-3.087, -1.1, 6.93], [-4.622, -6.531, 6.929], [-7.7, -2.187, 6.943], [-3.076, -5.45, 6.931], [-6.156, -5.436, 6.941], [-4.618, -2.2, 6.952], [-6.152, -1.105, 6.957], [-1.545, 1.067, 8.431], [-3.086, 0.045, 8.442], [-3.088, -8.674, 8.436], [-6.161, 0.098, 8.417], [-1.537, -3.251, 8.446], [-3.055, -4.324, 8.45], [-7.712, -3.279, 8.467], [-4.608, 1.102, 8.463], [-6.192, -4.334, 8.492], [-4.616, -3.303, 8.501], [-4.389, 2.55, 10.178], [-4.137, -1.875, 10.191], [-7.783, -1.752, 10.198], [-4.661, -6.287, 10.224], [-1.112, -1.771, 10.196], [-5.892, 0.262, 11.671], [-7.525, -4.065, 12.031], [-2.339, -3.217, 12.288], [-3.915, -7.614, 12.506], [-3.449, 1.901, 12.849], [-5.024, -2.558, 12.89], [-3.61, -5.206, 13.898], [-2.07, -0.923, 13.928], [-4.729, -0.137, 14.27], [-6.239, -4.593, 14.602], [-8.854, -3.68, 15.079], [-7.278, 0.752, 14.891], [-4.509, 2.142, 16.037], [-5.941, -2.16, 15.844], [-2.385, -5.58, 16.442], [-0.939, -1.327, 16.619], [-3.598, -0.593, 16.98], [-5.081, -4.883, 17.262]]}}, {"contact_face": "(110)", "contact_strains_percent": [-6.3, -6.3], "area_angstrom2": 53.6, "formula": "C48Au11In24Si48", "electron_barrier_eV": 0.67, "hole_barrier_eV": 1.55, "interface_energy_J_per_m2": 2.17, "k_mesh": [4, 4, 1], "largest_force_eV_per_angstrom": 0.065, "relaxation_settled": true, "thickest_mixed_layer_angstrom": 0.0, "contact_atoms": 35, "contact_atoms_over_3.6_angstrom_from_the_semiconductors": 24, "structure_from_the_learned_potential": {"lattice_angstrom": [[6.157, 4.354, 0.0], [-6.157, 4.354, 0.0], [-4.657, -0.885, 33.541]], "species": ["In", "In", "In", "In", "Au", "Au", "In", "In", "In", "In", "C", "C", "C", "C", "Si", "Si", "Si", "Si", "C", "C", "Si", "C", "Si", "C", "Si", "Si", "Si", "C", "Si", "C", "Si", "C", "Si", "C", "Si", "C", "Si", "C", "Si", "C", "Si", "C", "Si", "C", "Si", "C", "Si", "C", "Si", "C", "Si", "C", "Si", "C", "Si", "C", "Si", "C", "Si", "C", "Si", "C", "Si", "C", "Si", "C", "Si", "C", "Si", "C", "Si", "C", "Si", "C", "Si", "C", "Si", "C", "Si", "C", "Si", "C", "Si", "C", "Si", "C", "Si", "C", "Si", "C", "Si", "Si", "C", "Si", "Si", "C", "C", "C", "C", "C", "Si", "C", "C", "Si", "Si", "Si", "In", "In", "In", "In", "Au", "Au", "Au", "Au", "Au", "In", "In", "In", "In", "In", "In", "In", "In", "Au", "Au", "In", "In", "In", "In", "Au", "Au"], "cartesian_positions_angstrom": [[0.161, 2.762, -12.717], [0.16, 7.114, -12.688], [2.987, 2.762, -12.682], [-3.168, 2.761, -12.655], [-1.5, 4.939, -12.565], [4.657, 4.939, -12.564], [0.055, 4.781, -10.197], [0.055, 0.429, -10.194], [3.098, 4.794, -10.187], [-3.058, 4.797, -10.185], [-0.006, 7.61, -8.474], [-0.006, 3.257, -8.474], [3.08, 3.26, -8.47], [-3.076, 3.26, -8.47], [-1.544, 6.564, -8.447], [-1.543, 2.21, -8.447], [1.538, 2.234, -8.432], [1.539, 6.589, -8.432], [1.54, 1.082, -6.936], [1.539, 5.436, -6.936], [-0.004, -0.004, -6.94], [-1.54, 1.084, -6.927], [-0.004, 4.349, -6.939], [-1.539, 5.438, -6.927], [-3.075, 4.35, -6.937], [3.081, 4.35, -6.937], [1.539, 6.534, -5.386], [-0.0, 3.266, -5.391], [-1.54, 6.533, -5.387], [-3.08, 3.266, -5.39], [-1.54, 2.179, -5.387], [3.077, 3.266, -5.391], [1.539, 2.179, -5.386], [-0.0, 7.62, -5.391], [-3.079, 4.354, -3.848], [1.539, 5.442, -3.848], [0.0, 0.0, -3.848], [-1.539, 5.442, -3.848], [0.0, 4.354, -3.848], [-1.539, 1.088, -3.848], [3.079, 4.354, -3.848], [1.539, 1.088, -3.848], [-1.539, 6.531, -2.309], [-3.079, 3.265, -2.309], [1.539, 2.177, -2.309], [0.0, 7.619, -2.309], [1.539, 6.531, -2.309], [0.0, 3.265, -2.309], [-1.539, 2.177, -2.309], [3.079, 3.265, -2.309], [-6.157, 4.354, -0.77], [-1.539, 5.442, -0.77], [3.079, 4.354, -0.77], [1.539, 1.088, -0.77], [-3.079, 4.354, -0.77], [1.539, 5.442, -0.77], [0.0, 4.354, -0.77], [-1.539, 1.088, -0.77], [1.539, 2.177, 0.77], [0.0, 7.619, 0.77], [-1.539, 2.177, 0.77], [3.079, 3.265, 0.77], [-1.539, 6.531, 0.77], [-3.079, 3.265, 0.77], [1.539, 6.531, 0.77], [0.0, 3.265, 0.77], [3.079, 4.354, 2.309], [1.539, 1.088, 2.309], [0.0, 4.354, 2.309], [-1.539, 1.088, 2.309], [-6.157, 4.354, 2.309], [-1.539, 5.442, 2.309], [-3.079, 4.354, 2.309], [1.539, 5.442, 2.309], [-1.539, 2.177, 3.848], [3.079, 3.265, 3.848], [1.539, 6.531, 3.848], [0.0, 3.265, 3.848], [1.539, 2.177, 3.848], [0.0, 7.619, 3.848], [-1.539, 6.531, 3.848], [-3.079, 3.265, 3.848], [-0.003, 4.353, 5.396], [-1.538, 1.093, 5.397], [-3.079, 4.352, 5.394], [1.537, 5.446, 5.396], [3.078, 4.364, 5.378], [-4.62, 5.438, 5.372], [0.002, -0.001, 5.396], [-1.538, 5.438, 5.372], [-1.532, 6.538, 6.898], [1.532, 2.184, 6.898], [3.078, 3.244, 6.89], [-1.549, 2.169, 6.965], [1.548, 6.523, 6.964], [0.011, 7.607, 6.963], [-0.012, 3.253, 6.962], [-3.079, 3.254, 6.965], [-1.538, 5.435, 8.363], [1.537, 1.082, 8.363], [3.078, 4.323, 8.404], [1.565, 5.383, 8.433], [4.59, 5.383, 8.435], [-3.079, 4.43, 8.434], [-0.008, 4.418, 8.456], [0.007, 0.064, 8.458], [-1.632, 6.58, 10.295], [1.641, 2.23, 10.292], [1.552, 6.092, 10.582], [-1.549, 1.739, 10.585], [-3.079, 4.007, 10.912], [0.178, 8.397, 11.039], [-0.173, 4.043, 11.038], [-3.073, 6.244, 12.862], [3.083, 6.196, 13.161], [1.453, 4.015, 13.348], [4.71, 4.015, 13.351], [-4.679, 4.091, 13.517], [-1.472, 4.09, 13.519], [1.658, 1.883, 15.781], [1.641, 6.22, 15.777], [-1.634, 1.866, 15.779], [-1.646, 6.236, 15.787], [-0.009, 8.404, 15.925], [0.018, 4.049, 15.924], [-1.437, 4.049, 18.407], [4.717, 4.048, 18.412], [-4.709, 4.051, 18.392], [1.452, 4.049, 18.399], [3.087, 6.23, 18.274], [-3.07, 6.225, 18.316]]}, "structure_relaxed_in_r2scan": {"lattice_angstrom": [[6.157, 4.354, 0.0], [-6.157, 4.354, 0.0], [-4.663, -0.76, 33.665]], "species": ["In", "In", "In", "In", "Au", "Au", "In", "In", "In", "In", "C", "C", "C", "C", "Si", "Si", "Si", "Si", "C", "C", "Si", "C", "Si", "C", "Si", "Si", "Si", "C", "Si", "C", "Si", "C", "Si", "C", "Si", "C", "Si", "C", "Si", "C", "Si", "C", "Si", "C", "Si", "C", "Si", "C", "Si", "C", "Si", "C", "Si", "C", "Si", "C", "Si", "C", "Si", "C", "Si", "C", "Si", "C", "Si", "C", "Si", "C", "Si", "C", "Si", "C", "Si", "C", "Si", "C", "Si", "C", "Si", "C", "Si", "C", "Si", "C", "Si", "C", "Si", "C", "Si", "C", "Si", "Si", "C", "Si", "Si", "C", "C", "C", "C", "C", "Si", "C", "C", "Si", "Si", "Si", "In", "In", "In", "In", "Au", "Au", "Au", "Au", "Au", "In", "In", "In", "In", "In", "In", "In", "In", "Au", "Au", "In", "In", "In", "In", "Au", "Au"], "cartesian_positions_angstrom": [[0.182, 2.646, -12.684], [0.177, 7.011, -12.642], [2.97, 2.652, -12.676], [-3.179, 2.661, -12.634], [-1.495, 4.818, -12.574], [4.651, 4.817, -12.573], [0.048, 4.763, -10.191], [0.056, 0.403, -10.192], [3.124, 4.776, -10.177], [-3.04, 4.768, -10.178], [-0.007, 7.624, -8.47], [-0.004, 3.272, -8.472], [3.08, 3.275, -8.468], [-3.076, 3.273, -8.465], [-1.545, 6.554, -8.472], [-1.543, 2.201, -8.472], [1.539, 2.239, -8.447], [1.538, 6.596, -8.443], [1.538, 1.093, -6.936], [1.539, 5.447, -6.937], [-0.004, 0.007, -6.932], [-1.539, 1.093, -6.924], [-0.004, 4.362, -6.933], [-1.541, 5.446, -6.924], [-3.078, 4.361, -6.93], [3.08, 4.362, -6.931], [1.538, 6.536, -5.389], [0.001, 3.269, -5.39], [-1.539, 6.534, -5.388], [-3.08, 3.268, -5.388], [-1.539, 2.181, -5.388], [3.078, 3.269, -5.39], [1.539, 2.183, -5.389], [0.0, 7.623, -5.389], [-3.079, 4.354, -3.848], [1.539, 5.442, -3.848], [0.0, 0.0, -3.848], [-1.539, 5.442, -3.848], [0.0, 4.354, -3.848], [-1.539, 1.088, -3.848], [3.079, 4.354, -3.848], [1.539, 1.088, -3.848], [-1.539, 6.531, -2.309], [-3.079, 3.265, -2.309], [1.539, 2.177, -2.309], [0.0, 7.619, -2.309], [1.539, 6.531, -2.309], [0.0, 3.265, -2.309], [-1.539, 2.177, -2.309], [3.079, 3.265, -2.309], [-6.157, 4.354, -0.77], [-1.539, 5.442, -0.77], [3.079, 4.354, -0.77], [1.539, 1.088, -0.77], [-3.079, 4.354, -0.77], [1.539, 5.442, -0.77], [0.0, 4.354, -0.77], [-1.539, 1.088, -0.77], [1.539, 2.177, 0.77], [0.0, 7.619, 0.77], [-1.539, 2.177, 0.77], [3.079, 3.265, 0.77], [-1.539, 6.531, 0.77], [-3.079, 3.265, 0.77], [1.539, 6.531, 0.77], [0.0, 3.265, 0.77], [3.079, 4.354, 2.309], [1.539, 1.088, 2.309], [0.0, 4.354, 2.309], [-1.539, 1.088, 2.309], [-6.157, 4.354, 2.309], [-1.539, 5.442, 2.309], [-3.079, 4.354, 2.309], [1.539, 5.442, 2.309], [-1.539, 2.177, 3.848], [3.079, 3.265, 3.848], [1.539, 6.531, 3.848], [0.0, 3.265, 3.848], [1.539, 2.177, 3.848], [0.0, 7.619, 3.848], [-1.539, 6.531, 3.848], [-3.079, 3.265, 3.848], [-0.002, 4.357, 5.395], [-1.538, 1.092, 5.391], [-3.078, 4.356, 5.391], [1.539, 5.445, 5.391], [3.079, 4.363, 5.378], [-4.62, 5.438, 5.367], [0.003, 0.003, 5.395], [-1.537, 5.438, 5.367], [-1.531, 6.539, 6.889], [1.533, 2.185, 6.888], [3.08, 3.239, 6.883], [-1.551, 2.17, 6.952], [1.552, 6.524, 6.951], [0.013, 7.607, 6.955], [-0.011, 3.253, 6.955], [-3.078, 3.257, 6.955], [-1.534, 5.445, 8.362], [1.538, 1.091, 8.362], [3.08, 4.332, 8.395], [1.567, 5.387, 8.427], [4.593, 5.386, 8.428], [-3.077, 4.443, 8.419], [-0.006, 4.432, 8.443], [0.01, 0.078, 8.443], [-1.637, 6.579, 10.302], [1.649, 2.231, 10.298], [1.568, 6.087, 10.576], [-1.562, 1.734, 10.576], [-3.076, 4.034, 10.887], [0.182, 8.405, 10.994], [-0.174, 4.049, 10.994], [-3.075, 6.204, 12.875], [3.08, 6.196, 13.165], [1.448, 3.987, 13.355], [4.715, 3.989, 13.354], [-4.716, 4.079, 13.512], [-1.436, 4.077, 13.512], [1.654, 1.903, 15.846], [1.634, 6.212, 15.808], [-1.635, 1.859, 15.809], [-1.654, 6.257, 15.846], [0.009, 8.415, 16.014], [-0.014, 4.061, 16.015], [-1.45, 4.042, 18.469], [4.714, 4.047, 18.476], [-4.704, 4.043, 18.46], [1.447, 4.047, 18.469], [3.079, 6.218, 18.314], [-3.077, 6.22, 18.425]]}}], "notes_on_the_results": {"notes": ["the search could add or remove atoms at the chemical potentials given, as if from a reservoir, and the interface energy includes what that gained; had the two crystals been their only source, with pure elements left over, the same cells would give 2.33 J/m², or less if those elements reacted in turn"]}, "run_times": ["structure search with the learned potential PET-MAD, 2 runs (131 to 155 atoms): 971 to 1,158 s each on 16 vCPUs (AMD EPYC).", "r²SCAN relaxation in our DFT code, 2 runs (131 to 155 atoms): 73 to 109 s each on 16 vCPUs (AMD EPYC, Intel Xeon).", "r²SCAN single point in our DFT code (155 atoms): 600 s on 16 vCPUs (Intel Xeon).", "r²SCAN single point in our DFT code (131 atoms): 99 s on 16 vCPUs (AMD EPYC)."]}